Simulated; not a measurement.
{"formula": "C18H20MnN4O8", "space_group": "P-1", "property": "band gap", "method": {"name": "HSE06, without phonons or spin–orbit coupling", "program": "dft", "known_error": "In our tests on eight chalcogenides of divalent manganese, HSE06 missed the measured gap by 0.3 eV on average, and was about 1 eV too narrow in the one oxide."}, "notes": ["The least direct gap is taken within one spin.", "HSE06's band edges were sought on its k-mesh, at points where the ground state's bands lie at or near their edges, and where its own levels pointed to a narrower gap. So a place that symmetry doesn't fix is usually taken from those bands, and is only rough.", "Coordinates of k are in the reciprocal axes of the conventional cell.", "The remaining notes are on the crystal's structure and ground state.", "r²SCAN+rVV10 can choose the wrong magnetic order, or give one to a crystal that really has none."], "caution": "The crystal's structure or ground state is in some doubt; see the notes after the results.", "structure": {"cell": {"a": 5.222, "b": 9.667, "c": 10.227, "alpha": 68.86, "beta": 75.5, "gamma": 80.28}, "sites": [["N", "2i", 0.2558, 0.7899, 0.0501], ["N", "2i", 0.2693, 0.688, 0.6907], ["H", "2i", 0.0507, 0.2663, 0.1595], ["H", "2i", 0.0948, 0.4008, 0.2322], ["H", "2i", 0.1928, 0.4109, 0.913], ["H", "2i", 0.1662, 0.5816, 0.5708], ["H", "2i", 0.2492, 0.0282, 0.1772], ["H", "2i", 0.2422, 0.0899, 0.4009], ["H", "2i", 0.2808, 0.5464, 0.9695], ["H", "2i", 0.439, 0.1237, 0.0326], ["H", "2i", 0.3859, 0.797, 0.8039], ["H", "2i", 0.5141, 0.6932, 0.3554], ["Mn", "1a", 0, 0, 0], ["C", "2i", 0.0423, 0.637, 0.8096], ["C", "2i", 0.1208, 0.5134, 0.9382], ["C", "2i", 0.1489, 0.1052, 0.67], ["C", "2i", 0.232, 0.6924, 0.1635], ["C", "2i", 0.3046, 0.6535, 0.5706], ["C", "2i", 0.3381, 0.19, 0.5385], ["C", "2i", 0.3682, 0.1631, 0.41], ["C", "2i", 0.4308, 0.7761, 0.7028], ["C", "2i", 0.499, 0.7146, 0.4538], ["O", "2i", 0.0541, 0.9326, 0.3469], ["O", "2i", 0.2242, 0.0757, 0.7864], ["O", "2i", 0.2073, 0.5936, 0.2771], ["O", "2i", 0.2569, 0.0953, 0.078]], "relaxed_in": "r²SCAN+rVV10", "starting_structure": "a measured one from the Crystallography Open Database"}, "values": {"band_gap_eV": 2.07, "gap_type": "between opposite spins", "valence_top_at": "zone-boundary point k = (0, 0.5, 0)", "conduction_bottom_at": "zone-boundary point k = (0.5, 0.5, 0)", "least_direct_gap_eV": 2.11, "least_direct_gap_at": "near k = (0.33, 0.5, 0.17)"}, "ground_state": {"method": "r²SCAN+rVV10", "program": "dft", "energy_above_hull_meV_per_atom": 185, "band_gap_eV": 0.7, "magnetic_order": "ferromagnetic", "kind_of_order_is_decided_in_this_method": false}, "notes_on_the_results": {"notes": ["The valence top is in the majority spin, and the conduction bottom in the other.", "The remaining notes are on the crystal's structure and ground state.", "Its volume ends 7% smaller than in the measured structure from which it began. The calculation leaves out thermal and zero-point expansion.", "The magnetic order is undecided, since the lowest states are too close to rank with confidence."]}, "run_times": {"this_property": ["HSE06 single point with band energies (51 atoms, 16 k-points, bands at 5 k-points, spin-polarised): 95 s on 16 vCPUs (AMD EPYC)."]}}